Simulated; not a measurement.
{"formula": "TlUVO6", "space_group": "C2", "property": "Bader charges", "method": {"name": "r²SCAN, with Bader's analysis of the density", "program": "our DFT code", "known_error": "In our tests on over 100 crystals, our DFT code's and VASP's mean charges of an element differed by 0.01 e in the median, and by about 0.3 e at most, in perchlorates, where our DFT code's match a calculation with all the electrons."}, "notes": ["Sites are numbered by element in the order of the structure's list, and are given only where an element's atoms differ by 0.05 e or more.", "A Bader charge is not an oxidation state: in a salt it's usually smaller, and in an alloy it also counts how the atoms share the space.", "Our own script averages the atoms' charges, and gives any maximum of the density on a bond between two like atoms of a non-metal or metalloid to those atoms.", "The values leave out spin–orbit coupling.", "The remaining notes are on the crystal's structure and ground state.", "Where empty 5f levels set the gap, that in r²SCAN can be far narrower than a hybrid functional's, and we haven't tested it against measurement.", "With spin–orbit coupling a gap in r²SCAN is usually too narrow, so it needn't be nearer the real one than the gap without."], "values": {"mean_charges_e": {"Tl": 0.88, "U": 3.02, "V": 2.25, "O": -1.02}, "charges_of_unlike_sites_e": {"O1": -1.03, "O2": -0.95, "O3": -1.09}, "mean_basin_volumes_Å3": {"Tl": 31.9, "U": 15.8, "V": 7.5, "O": 17.8}}, "structure": {"cell": {"a": 5.04, "b": 11.188, "c": 5.937, "beta": 96.13}, "sites": [["Tl", "2a", 0, 0, 0], ["U", "2b", 0, 0.7035, 0.5], ["V", "2b", 0, 0.4242, 0.5], ["O", "4c", 0.1389, 0.5263, 0.3355], ["O", "4c", 0.255, 0.7052, 0.737], ["O", "4c", 0.2453, 0.8448, 0.3489]], "relaxed_in": "r²SCAN", "starting_structure": "a calculated one from the Alexandria database"}, "ground_state": {"method": "r²SCAN", "program": "our DFT code", "energy_above_hull_meV_per_atom": 23, "magnetic_order": "none"}, "notes_on_the_results": {"notes": ["The basins leave out 3% of the cell, where the density is under 0.001 electrons per bohr³."]}, "run_times": {"this_property": ["Our DFT code, r²SCAN single point with Bader charges (9 atoms, 240 k-points): 48 s on 4 vCPUs (Intel Xeon)."]}}